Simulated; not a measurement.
{"formula": "Sc4PTe2S", "space_group": "P2/m", "property": "Bader charges", "method": {"name": "r²SCAN, with Bader's analysis of the density", "program": "our DFT code", "known_error": "In our tests on over 100 crystals, our DFT code's and VASP's mean charges of an element differed by 0.01 e in the median, and by about 0.3 e at most, in perchlorates, where our DFT code's match a calculation with all the electrons."}, "notes": ["A Bader charge is not an oxidation state: in a salt it's usually smaller, and in an alloy it also counts how the atoms share the space.", "Our own script averages the atoms' charges, and gives any maximum of the density on a bond between two like atoms of a non-metal or metalloid to those atoms.", "Electrons between the atoms, as in an electride, count as an atom's unless the density has a maximum there.", "The values leave out spin–orbit coupling."], "structure": {"cell": {"a": 6.727, "b": 3.886, "c": 6.986, "beta": 108.72}, "sites": [["Sc", "2m", 0.2614, 0, 0.7975], ["Sc", "2n", 0.2297, 0.5, 0.2031], ["P", "1a", 0, 0, 0], ["Te", "1f", 0, 0.5, 0.5], ["Te", "1g", 0.5, 0, 0.5], ["S", "1e", 0.5, 0.5, 0]], "relaxed_in": "r²SCAN", "starting_structure": "a calculated one from the Alexandria database"}, "values": {"mean_charges_e": {"Sc": 1.6, "P": -2.08, "Te": -1.31, "S": -1.68}, "mean_basin_volumes_Å3": {"Sc": 11.6, "P": 28.5, "Te": 35.9, "S": 26.4}}, "ground_state": {"method": "r²SCAN", "program": "our DFT code", "energy_above_hull_meV_per_atom": 36, "magnetic_order": "none"}, "run_times": {"this_property": ["Our DFT code, r²SCAN single point with Bader charges (8 atoms, 490 k-points): 11 s on 16 vCPUs (AMD EPYC)."]}}